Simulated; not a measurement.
{"formula": "Ca2SiS4", "space_group": "Pnma", "property": "electronic permittivity and Born charges", "method": {"name": "HSE06 perturbation theory, with the ions held, on the structure from r²SCAN", "program": "dft", "known_error": "In our tests of HSE06 on 19 crystals without moments, the electronic permittivity was typically 2% from the measured one, and at worst 35% too low."}, "notes": ["Those differ slightly, which adds to the error of any difference between the runs, and can by itself fail a check.", "The indices and the reflectance, at normal incidence, hold well below the gap and above the vibrations, and the polarisability is by Clausius and Mossotti's relation. A single permittivity is a mean over directions, and the single index and the reflectance follow from the mean electronic permittivity. The principal indices are listed lowest first, and the birefringence is their spread.", "Tensors have x along a and y in the plane of a and b, and a Born tensor is that of the atom at its site's listed position, with a row for each direction of the field. An element's sites are numbered in the structure's order.", "The structure's stability wasn't tested in HSE06.", "The remaining notes are on the crystal's structure and ground state.", "The gap in r²SCAN is typically 20 to 30% too narrow, by our tests."], "caution": "Some of these results are doubtful; see the notes after them.", "structure": {"cell": {"a": 13.585, "b": 8.19, "c": 6.218}, "sites": [["Ca", "4a", 0, 0, 0], ["Ca", "4c", 0.227, 0.25, 0.4828], ["Si", "4c", 0.4067, 0.25, 0.9055], ["S", "4c", 0.0532, 0.25, 0.7223], ["S", "4c", 0.4074, 0.25, 0.2455], ["S", "8d", 0.167, 0.5438, 0.2688]], "relaxed_in": "r²SCAN", "starting_structure": "a calculated one from the Materials Project"}, "values": {"electronic_permittivity": 3.95, "refractive_index": 1.99, "principal_refractive_indices": [1.962, 1.97, 2.029], "birefringence": 0.067, "reflectance_below_the_gap": 0.109, "electronic_polarisability_Å3_per_formula_unit": 20.5, "electronic_permittivity_tensor": [[3.85, 0, 0], [0, 3.88, 0], [0, 0, 4.11]], "born_charges_e": [{"site": "Ca1", "mean": 2.23, "tensor": [[1.81, -0.62, 0.2], [-0.51, 2.32, -0.39], [-0.01, -0.04, 2.58]]}, {"site": "Ca2", "mean": 2.46, "tensor": [[2.79, 0, 0.11], [0, 2.45, 0], [-0.1, 0, 2.15]]}, {"site": "Si", "mean": 2.66, "tensor": [[2.33, 0, 0.03], [0, 2.46, 0], [0.01, 0, 3.19]]}, {"site": "S1", "mean": -1.82, "tensor": [[-2.33, 0, -0.12], [0, -1.43, 0], [-0.03, 0, -1.71]]}, {"site": "S2", "mean": -1.89, "tensor": [[-1.38, 0, -0.03], [0, -1.35, 0], [-0.02, 0, -2.93]]}, {"site": "S3", "mean": -1.83, "tensor": [[-1.61, 0.33, 0.1], [0.35, -2.23, -0.08], [0.04, -0.04, -1.64]]}]}, "ground_state": {"method": "r²SCAN", "program": "dft", "energy_above_hull_meV_per_atom": 0, "magnetic_order": "none"}, "notes_on_the_results": {"notes": ["The field's k-mesh was a little too coarse. So HSE06's response is corrected by two thirds of the change that r²SCAN shows from that mesh to a converged one, since HSE06's electronic permittivity changed by about that share in our tests. Uncorrected, the mean electronic permittivity is 3.87.", "The remaining notes are on the crystal's structure and ground state.", "Learned potentials relaxed some other structures of this formula and put them higher, and DFT didn't calculate them, so one may still be lower."]}, "run_times": {"this_property": ["HSE06 single point (28 atoms, 4 k-points): 37 s on 16 vCPUs (Intel Xeon).", "HSE06 DFPT permittivity and Born charges with their ground state (28 atoms, 4 k-points): 17 min on 16 vCPUs (AMD EPYC).", "r²SCAN DFPT permittivity and Born charges with their ground state (28 atoms, 4 k-points): 62 s on 16 vCPUs (AMD EPYC).", "r²SCAN DFPT permittivity and Born charges with their ground state (28 atoms, 18 k-points, 18-point k-mesh for the density and further k-points of its own for the field's response): 26 s on 16 vCPUs (AMD EPYC).", "Together these used 5.1 vCPU-hours."]}}